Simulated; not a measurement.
{"material": "amorphous Sn₇₉In₂₁ oxide", "nominal_atomic_percent": {"In": 7.25, "O": 65.46, "Sn": 27.29}, "how_its_cells_were_made": "The learned potential PET-MAD-S 1.6 cooled 6 melts of about 100 atoms (starting temperature 3300 to 3800 K) at 75 to 230 K/ps, with its pressure corrected to DFT's, to 45% of their starting temperature, and then to 300 K in a few ps. VASP, in r²SCAN+rVV10 without spin, then relaxed each glass's atoms and volume at 0 K. Springs kept the hot anions from pairing. So fast a quench leaves more disorder than a real glass has, and the composition may really crystallise or unmix.", "cells": 6, "density": {"method": "The volume that VASP's r²SCAN+rVV10 gave after the learned potential's quench.", "known_error": "It was 4% from the measured density (root mean square) in 45 oxide glasses and dense films.", "g_per_cm3": 6.66}, "thermal_conductivity": {"method": "Calculated by the harmonic theory of Allen and Feldman, in r²SCAN+rVV10 without spin, by our plane-wave PAW DFT code. That relaxed each cell's atoms again at its volume, to 0.003 eV/Å, and found its force constants by perturbation theory, at 500 eV and Γ. They were interpolated to 4×4×4 wavevectors, with the long-ranged forces of the Born charges. A mode's diffusivity sums its couplings to the others by the heat flux, and we gave that sum's delta function a Gaussian's standard deviation of 1 to 1.1 meV, which is four spacings of the lower half of the modes. The modes have Bose–Einstein statistics, and the structure is frozen at every temperature. Anharmonicity, the long free paths of sound waves, any electrons' heat and a film's interfaces are left out.", "known_error": "It usually reads low, and it failed its check on films. For about 55 bulk oxide glasses at room temperature, it gave a median 0.8 of the measured value, and 0.65 to 1.1 for eight in ten. About a quarter of those were measured as diffusivities, which we multiplied by our own heat capacities. For 19 oxide and nitride films the median was 0.8 too, but that range was 0.5 to 1.6, and it predicted the changes between one laboratory's films no better than assuming none. In–Zn and In–Ga–Zn oxides read 0.45 to 0.75, and no oxide of Hf or Zr could be checked. Other temperatures are nearly unchecked, and the cold values can be much lower still, as Si₃N₄'s was at 100 K.", "numerical_tests": "In tests on three to fourteen oxide cells each, other k-points, a higher cutoff or HSE06 moved the value at 300 K by under 2%. Twice the atoms moved Al₂O₃'s by 2%, and SiO₂'s by −1 ± 8%. VASP's force constants, with our own sum, agreed within 3% in two cells.", "cautions": ["Some of these results are doubtful; see the notes after them."], "at_300_k_w_per_m_k": 0.812, "its_standard_error_over_the_cells": 0.01, "by_cell_at_300_k_w_per_m_k": {"1": 0.768, "2": 0.814, "3": 0.833, "4": 0.813, "5": 0.848, "6": 0.795}, "thermal_diffusivity_at_300_k_mm2_per_s": 0.329, "by_temperature_w_per_m_k": {"100 K": 0.437, "150 K": 0.584, "200 K": 0.687, "250 K": 0.76, "300 K": 0.812, "400 K": 0.875, "500 K": 0.91, "600 K": 0.93}, "notes_on_the_results": {"cautions": ["In cells 5 and 6, some interpolated modes away from Γ are imaginary, and are left out."]}}, "minimum_thermal_conductivity": {"method": "Cahill and Pohl's formula, for comparison, with the speeds of sound from Voigt's averages of VASP's r²SCAN+rVV10 elastic constants. For those a learned potential proposed how the ions follow a strain.", "known_error": "For about 75 oxides and nitrides, the value at 300 K was a median 1.0 times the measured one, and 0.7 to 1.6 for eight in ten. Such cells' Young's moduli average about a fifth under the measured ones, so the speeds are probably a tenth low.", "longitudinal_and_transverse_speeds_km_per_s": [5.27, 2.7], "at_300_k_w_per_m_k": 0.97, "at_high_temperature_w_per_m_k": 1.1}, "thermodynamics": {"method": "Our harmonic sums over the same r²SCAN+rVV10 modes of our DFT code, at constant volume.", "known_error": "They weren't checked against measurements. They leave out anharmonicity, expansion, the glass transition and the configurational entropy.", "heat_capacity_j_per_g_k": {"100 K": 0.156, "150 K": 0.232, "200 K": 0.292, "250 K": 0.337, "300 K": 0.37, "400 K": 0.412, "500 K": 0.436, "600 K": 0.45}, "vibrational_entropy_at_300_k_j_per_k_and_mole_of_atoms": 20.1, "zero_point_energy_mev_per_atom": 67.3}, "vibrations": {"method": "Our sums over the same harmonic r²SCAN+rVV10 modes and Allen–Feldman diffusivities of our DFT code, with the cells pooled. A participation ratio is 1 where all atoms share a mode's energy equally.", "known_error": "They weren't checked against measurements. In four cells of various glasses, VASP's wavenumbers agreed within about 5 cm⁻¹ (root mean square). So small a cell describes the lowest band poorly, and overstates a localised mode's participation ratio.", "columns": ["per cent of the modes", "their mean diffusivity in mm²/s", "per cent of the conductivity at 300 K", "their mean participation ratio at Γ", "per cent of the infrared intensity at Γ, by the Born charges of every cell"], "by_wavenumber_per_cm": {"0 to 50": [1.5, 0.982, 5.9, 0.17, 0.3], "50 to 100": [7.5, 0.508, 15.0, 0.26, 1.0], "100 to 150": [10.2, 0.444, 17.5, 0.31, 2.2], "150 to 200": [9.9, 0.396, 14.8, 0.37, 4.3], "200 to 250": [9.6, 0.315, 11.0, 0.4, 7.2], "250 to 300": [8.0, 0.253, 7.0, 0.38, 8.1], "300 to 350": [6.1, 0.215, 4.3, 0.32, 8.0], "350 to 400": [5.3, 0.193, 3.2, 0.26, 10.4], "400 to 450": [6.1, 0.237, 4.1, 0.28, 12.0], "450 to 500": [6.5, 0.271, 4.7, 0.29, 13.3], "500 to 550": [6.2, 0.288, 4.4, 0.28, 10.0], "550 to 600": [5.8, 0.257, 3.3, 0.26, 8.1], "600 to 650": [5.3, 0.212, 2.2, 0.23, 5.6], "650 to 700": [5.1, 0.182, 1.7, 0.18, 4.5], "700 to 750": [4.1, 0.129, 0.8, 0.12, 3.0], "750 to 800": [2.1, 0.045, 0.1, 0.06, 1.4], "800 to 850": [0.7, 0.012, 0.0, 0.02, 0.7], "850 to 900": [0.1, 0.011, 0.0, 0.01, 0.1]}}, "dielectric_response": {"method": "Perturbation theory in r²SCAN+rVV10 by our DFT code, on a shifted 2×2×2 mesh, with the ions' part from the harmonic modes at Γ. One soft mode can dominate that part in a cell, so these are medians over every cell.", "known_error": "These weren't themselves checked against measurements. In 356 oxide cells both constants were a median 2% above those of a method in VASP, whose static constant erred by about 25% against measured oxides. That one was 1.6 to 1.8 times too high for five of nine films with much La or Zr, and only 0.4 to 0.6 of the four highest measured constants, those of Nb₂O₅, SrTa₂O₆, LaLuO₃ and a bismuth borate.", "electronic_dielectric_constant": 4.38, "static_dielectric_constant": 16.0, "mean_born_charges_e": {"In": 3.44, "O": -2.1, "Sn": 4.12}}, "notes_on_the_results": {"remarks": ["2 of the 6 melts showed Bragg peaks at first, and ended amorphous only when cooled again, faster."]}, "run_times": ["r²SCAN+rVV10 relaxation, perturbation theory with a field and Allen–Feldman sums in our DFT code, 6 runs (96 to 104 atoms): 551 to 783 s each on 16 vCPUs (AMD EPYC)."]}